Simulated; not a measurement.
{"property": "formation energy and charge levels of a defect in a 2D semiconductor or insulator", "host": "monolayer phosphorene (black phosphorus)", "formula": "P", "defect": "vanadium (V) on a site of P", "symbol": "V_P", "series": ["Atoms on a site of P, in monolayer phosphorene, with what is put in changing", "Monolayers with V on the site of an atom, with the host changing"], "method": "Plane-wave PAW DFT in our DFT code, on a free-standing monolayer that repeats only in its plane, with no symmetry and no vibrations. r²SCAN+rVV10 made 113 rough relaxations in a cell of 48 sites at one k-point, from different sites, remade bonds, random moves and net spins, and from the lowest neutral shapes among 120 relaxations in a learned potential. The search had no starts from the learned potential PET-MAD. In 3,051 other cases its starts gave a neutral form over 0.1 eV (4% of a typical gap) below the other first starts' in 1.0%, and such a form of another defect in 2.4%. That test covered only neutral states. r²SCAN+rVV10 relaxed the lowest few at each charge in the main cell of 144 sites at Γ, and HSE06, which has no dispersion here, relaxed the lowest few of those, and each charge's shape at the next. r²SCAN+rVV10 also tried HSE06's lowest. rev-vdW-DF2 relaxed only r²SCAN+rVV10's lowest, or failing that HSE06's. Each of these three functionals has its own lattice, which is held. Forces were brought under 0.025 eV/Å. The charges from −2 to +2 were tried. The screened hybrid is a single point on HSE06's structure. It is r²SCAN with a share of exact exchange that follows the sheet's calculated screening, from 7% at short range to 100% at long range. Spin–orbit coupling is only in the values that name it, which are single points with any moment along the normal. Each listed charge's lowest state in the main cell was tested by our DFT code's search for lower electronic states. A charged cell is corrected to a lone defect by our own form of the dielectric-slab correction (after Komsa and others, Phys. Rev. X 4, 031044), with r²SCAN+rVV10's static polarisabilities and the far atoms' potentials. The large cell has 256 sites.", "lab_check_and_known_error": "This kind missed its lab check for levels, sites and ionisation energies, and passed it for the type of doping. The levels were measured by tunnelling in Mo and W dichalcogenides on substrates, while these sheets are free, and are themselves uncertain by 0.1 to 0.35 eV. With spin–orbit shifts added, HSE06's one-electron levels missed 21 measured depths by 0.30 eV on average (14% of the gap, against a mark of 10%), mostly by being shallower, and ordered 87% of clearly different pairs rightly. Its charge transition levels missed 12 by 0.29 eV (15%), the screened hybrid's by 0.27 (14%), and both ordered only 55% rightly. HSE06 had the measured type of doping in 24 of 26 cases, and the site, shape or spin in 10 of 14, some of them measured on thicker crystals, and two hosts' ionisation energies missed by 3% on average. Before doubtful measurements were set aside those were 25 of 29, 10 of 15 and, for three hosts, 6%. No formation energy was checked against a measurement. In r²SCAN+rVV10, and mostly in Mo and W dichalcogenides, a cell about twice as large moved formation energies and levels by 0.02 eV on average (under 1% of the mean energy or gap), though a shallow carrier's can move by 0.2. In that functional VASP repeated 49 formation energies to 0.02 eV on average (0.7% of their mean size), and 99 levels to under 0.01 eV (0.3% of the gap). In 59 cases from across this kind, a search with three times the starts found an HSE06 state that was over 0.1 eV lower (4% of a typical gap) at 10 of 195 charges, by up to 0.85 eV, though at none in a Mo or W dichalcogenide.", "definitions": "A defect counts as named while its guests stay near their sites and no other atom leaves its own by most of a bond. Other defects of the same atoms, such as swaps, weren't searched in full. Charge transition levels are thermodynamic, between the lowest shapes and spins found at each charge, and include the weakly screened energy of charging a sheet in vacuum. Of the band gaps, only the screened hybrid's and G₀W₀'s have that energy too, so a level just beyond another method's edge (a negative depth) can be inside a free sheet's gap. The screened hybrid's depths can be a few tenths of an eV too large, as its gap is mostly wider than G₀W₀'s and lacks spin–orbit coupling. A substrate or a dielectric would narrow the gap, and make donors and acceptors shallower. A carrier spreads over the cell if its mean weight on the outer half of the atoms is over 60% of that on all. A charge that is only such a carrier isn't counted, and a method that doesn't hold a charge has no value for its levels. A defect that is positive at mid-gap acts as a donor, and one that is negative as an acceptor, while a neutral one may still be a deep trap. There two charges are given where a level lies within 0.1 eV, and a neutral defect's spread carrier counts as given up. The screening length is 2π times the in-plane polarisability. One-electron levels are Kohn–Sham eigenvalues above that method's valence band, aligned by the far atoms with no charge correction. They're among the ten bands on either side of the last filled one, less those that spread over the cell. Without spin or spin–orbit coupling each holds two electrons. HSE06's solid reservoirs have r²SCAN+rVV10's cells, which are scaled to its own minimum unless they hold layers, chains or molecules. In a limit that is rich in one of the host's elements, the monolayer sets the other's, and no further compound is considered. A method in which the monolayer is unstable against its elements has no such limits. Heights count from the bent sheet, and nearest atoms are in Å from the defect's middle, with z along the normal. Moments are Hirshfeld's. A small v is a vacancy.", "notes": ["HSE06 suits metals poorly, so its formation energies that rest on metallic vanadium are less sure, though the levels don't rest on that. In HSE06, r²SCAN+rVV10 and rev-vdW-DF2 that metal has a cohesion of about 3.5, 4.9 and 5.6 eV an atom.", "V_P(+1) bends or strains the whole cell, so its energy depends on the cell's size.", "At the charge +2, r²SCAN+rVV10 didn't hold a further hole at the defect.", "At the charge -2, HSE06 didn't hold a further electron at the defect."], "host_values": {"lattice_constants_Å": {"HSE06": [3.284, 4.583], "r²SCAN+rVV10": [3.288, 4.587], "rev-vdW-DF2": [3.309, 4.541]}, "bonds_in_HSE06_Å": {"P–P": [2.2, 2.23]}, "band_gap_eV": {"HSE06": 1.6, "screened hybrid": 2.15, "r²SCAN+rVV10": 1.03, "rev-vdW-DF2": 0.78, "r²SCAN+rVV10 with spin–orbit coupling": 1.03, "G₀W₀ from r²SCAN, on HSE06's structure": 2.18}, "valence_band_from_the_vacuum_eV": {"HSE06": -5.46, "screened hybrid": -5.76, "r²SCAN+rVV10": -5.2, "rev-vdW-DF2": -5.16, "r²SCAN+rVV10 with spin–orbit coupling": -5.2}, "static_screening_length_in_r²SCAN+rVV10_Å": 32.4}, "formation_energy_when_neutral_eV": {"from non-magnetic bcc V and black P": {"HSE06": 0.25, "r²SCAN+rVV10": 0.77, "rev-vdW-DF2": 1.11, "r²SCAN+rVV10 in the large cell": 0.79}, "with P from the monolayer itself": {"HSE06": 0.26, "r²SCAN+rVV10": 0.86, "rev-vdW-DF2": 1.21}}, "charge_with_the_Fermi_level_at_mid_gap": {"HSE06": "0", "screened hybrid": "0", "r²SCAN+rVV10": "0", "rev-vdW-DF2": "0"}, "charges_stable_within_the_gap": {"HSE06": [0, -1], "screened hybrid": [0, -1]}, "charge_transition_levels": [{"transition": "(+1/0)", "caution": "Some of these results are doubtful; see the notes after them.", "from_the_vacuum_eV": {"HSE06": -6.02, "screened hybrid": -5.89, "r²SCAN+rVV10": -5.63, "rev-vdW-DF2": -5.4, "r²SCAN+rVV10 with spin–orbit coupling": -5.63}, "above_the_valence_band_eV": {"HSE06": -0.56, "screened hybrid": -0.13, "r²SCAN+rVV10": -0.43, "rev-vdW-DF2": -0.25, "r²SCAN+rVV10 with spin–orbit coupling": -0.43}, "below_the_conduction_band_eV": {"HSE06": 2.15, "screened hybrid": 2.28, "r²SCAN+rVV10": 1.46, "rev-vdW-DF2": 1.03, "r²SCAN+rVV10 with spin–orbit coupling": 1.46}, "notes_on_the_results": {"caution": ["At the charge +1 the carrier is lower when spread over the cell in HSE06 and r²SCAN+rVV10, where a higher state that holds it is counted."]}}, {"transition": "(0/-1)", "from_the_vacuum_eV": {"HSE06": -4.39, "screened hybrid": -4.35, "r²SCAN+rVV10": -4.26, "rev-vdW-DF2": -4.18, "r²SCAN+rVV10 with spin–orbit coupling": -4.26, "r²SCAN+rVV10 in the large cell": -4.28}, "above_the_valence_band_eV": {"HSE06": 1.07, "screened hybrid": 1.41, "r²SCAN+rVV10": 0.93, "rev-vdW-DF2": 0.98, "r²SCAN+rVV10 with spin–orbit coupling": 0.93, "r²SCAN+rVV10 in the large cell": 0.92}, "below_the_conduction_band_eV": {"HSE06": 0.52, "screened hybrid": 0.74, "r²SCAN+rVV10": 0.1, "rev-vdW-DF2": -0.2, "r²SCAN+rVV10 with spin–orbit coupling": 0.1, "r²SCAN+rVV10 in the large cell": 0.11}}], "agreement_of_the_methods": "HSE06, r²SCAN+rVV10 and rev-vdW-DF2 agree on the sign of the formation energy from the elements, and span 0.86 eV, or 77% of the largest. HSE06, screened hybrid, r²SCAN+rVV10 and rev-vdW-DF2 agree on its charge at mid-gap. From the vacuum, the 4 functionals' (+1/0) levels span 0.62 eV, or 39% of HSE06's gap. From the vacuum, the 4 functionals' (0/-1) levels span 0.21 eV, or 13% of HSE06's gap.", "states": [{"charge": 1, "method": "HSE06", "net_spin_μB": 1, "structure": "One V lies 0.24 Å inwards and 0.78 Å sideways from a site of P, with 7 P at 2.26, 2.39 (×2), 2.63 (×2) and 2.90 (×2) Å. The sheet bends by 0.5 Å across the cell.", "largest_moments_μB": ["V 1.40", "P -0.08", "P -0.06", "P -0.06"], "Bader_charges_e": ["V +1.24"], "one_electron_levels_in_the_gap_eV": {"HSE06": ["0.61: up, empty, 51% on V, 49% on P", "0.66: up, empty, 57% on V, 43% on P", "1.29: up, empty, 77% on P, 23% on V", "1.48: up, empty, 79% on P, 21% on V", "1.56: up, empty, 95% on P, 5% on V", "1.06: down, empty, 72% on P, 28% on V", "1.46 (×2): down, empty, 56% on P, 44% on V"], "r²SCAN+rVV10 with spin–orbit coupling": ["0.01: empty", "0.30: empty", "0.82: empty"]}, "charge_correction_eV": 0.61, "nearest_atoms": ["V 0.00 0.00 0.35", "P -1.55 1.80 0.64", "P 1.55 1.80 0.64", "P 0.00 0.02 -1.90", "P 1.55 -2.11 0.59", "P -1.55 -2.11 0.60", "P 1.64 -1.45 -1.55", "P -1.64 -1.45 -1.55", "P 3.36 0.62 0.57", "P -3.36 0.62 0.57"]}, {"charge": 0, "method": "HSE06", "net_spin_μB": 2, "structure": "One V lies 0.11 Å inwards and 0.67 Å sideways from a site of P, with 6 P at 2.33, 2.44 (×2), 2.67, 2.85 and 2.94 Å. The sheet bends by 0.5 Å across the cell.", "largest_moments_μB": ["V 2.08", "P -0.07", "P -0.05"], "Bader_charges_e": ["V +1.23"], "one_electron_levels_in_the_gap_eV": {"HSE06": ["1.48: up, empty, 51% on V, 49% on P"], "r²SCAN+rVV10 with spin–orbit coupling": ["0.72: empty"]}, "nearest_atoms": ["V 0.00 0.00 0.54", "P -1.70 1.72 0.75", "P 1.52 1.89 0.82", "P -0.20 -0.18 -1.78", "P 1.42 -2.26 0.66", "P -1.72 -2.27 0.48", "P 1.50 -1.54 -1.46", "P 3.24 0.60 0.69", "P -1.82 -1.70 -1.68", "P -3.45 0.47 0.56"], "next_states_found": [{"higher_by_eV": {"HSE06": 0.49}, "net_spin_μB": 4, "structure": "One V lies 0.22 Å outwards and 0.62 Å sideways from a site of P, with 5 P at 2.48 (×3) and 2.83 (×2) Å. The sheet bends by 0.4 Å across the cell."}]}, {"charge": -1, "method": "HSE06", "net_spin_μB": 3, "structure": "One V lies 0.13 Å outwards and 0.57 Å sideways from a site of P, with 5 P at 2.44, 2.47 (×2) and 2.87 (×2) Å. The sheet bends by 0.5 Å across the cell.", "largest_moments_μB": ["V 2.70"], "Bader_charges_e": ["V +1.11"], "one_electron_levels_in_the_gap_eV": {"HSE06": ["0.10: up, filled, 83% on P, 17% on V", "0.23: up, filled, 76% on P, 24% on V", "0.03: down, filled, 100% on P", "0.18: down, filled, 94% on P, 6% on V"], "r²SCAN+rVV10 with spin–orbit coupling": ["0.02: filled", "0.13: filled", "0.25: filled", "0.44: filled", "0.53: filled"]}, "charge_correction_eV": 0.61, "nearest_atoms": ["V 0.00 0.00 0.79", "P -1.68 1.81 0.91", "P 1.68 1.81 0.91", "P 0.00 -0.30 -1.63", "P 1.59 -2.36 0.45", "P -1.59 -2.36 0.45", "P -3.34 0.47 0.63", "P 3.34 0.47 0.63"]}], "lowest_neutral_shapes_of_the_search": [{"method": "r²SCAN+rVV10, roughly, in the small cell", "above_the_lowest_eV": 0.0, "net_spin_μB": 2, "structure": "One V lies 0.14 Å inwards and 0.63 Å sideways from a site of P, with 6 P at 2.33, 2.41, 2.43, 2.70, 2.90 and 2.94 Å. The sheet bends by 0.2 Å across the cell."}, {"method": "r²SCAN+rVV10, roughly, in the small cell", "above_the_lowest_eV": 0.41, "net_spin_μB": 2, "structure": "One P lies 0.65 Å inwards and 0.64 Å sideways from a site of P, with 3 P at 2.17 (×2) and 2.22 Å and 1 V at 2.40 Å. One P lies 1.03 Å outwards and 0.72 Å sideways from a site of P, with 2 P at 2.16 and 2.22 Å and 1 V at 2.50 Å. One V lies 0.68 Å inwards and 1.07 Å sideways from a site of P, with 6 P at 2.40, 2.46, 2.50 (×2), 2.60 and 2.66 Å. A site of P is empty, and around it P–P is 3.20 Å, against 3.29 Å in the perfect sheet. The sheet bends by 0.2 Å across the cell."}, {"method": "r²SCAN+rVV10, roughly, in the small cell", "above_the_lowest_eV": 0.44, "net_spin_μB": 0, "structure": "One V lies 0.31 Å inwards and 0.80 Å sideways from a site of P, with 7 P at 2.26, 2.38 (×2), 2.51 (×2) and 2.83 (×2) Å. The sheet bends by 0.3 Å across the cell."}, {"method": "r²SCAN+rVV10, roughly, in the small cell", "above_the_lowest_eV": 0.63, "net_spin_μB": 4, "structure": "One V lies 0.11 Å outwards and 0.55 Å sideways from a site of P, with 5 P at 2.44 (×3), 2.85 and 2.99 Å. The sheet bends by 0.2 Å across the cell."}], "run_times": ["r²SCAN+rVV10 single point in our DFT code (48 atoms): 12 s on 4 vCPUs (AMD EPYC).", "r²SCAN+rVV10 rough relaxations of the search, up to eight in turn, in our DFT code, 22 runs (48 atoms): 64 to 1,486 s each on 4 vCPUs (AMD EPYC 9755).", "relaxations with a learned potential, and not DFT (48 atoms): 8 s on one shared H100.", "r²SCAN+rVV10 single point in our DFT code, 5 runs (144 atoms): 32 to 182 s each on 16 vCPUs (AMD EPYC, AMD EPYC 9755).", "r²SCAN+rVV10 relaxation in our DFT code, 13 runs (144 atoms): 325 to 863 s each on 16 vCPUs (AMD EPYC 9755).", "HSE06 single point in our DFT code (144 atoms): 13 s on one H200.", "HSE06 relaxation in our DFT code, 11 runs (144 atoms): 18 to 41 s each on one H100.", "HSE06 search for a lower electronic state in our DFT code, 3 runs (144 atoms): 40 to 64 s each on one H100.", "r²SCAN+rVV10 search for a lower electronic state in our DFT code, 3 runs (144 atoms): 306 to 621 s each on 16 vCPUs (AMD EPYC 9755, Intel Xeon 6975P-C).", "screened hybrid single point in our DFT code (144 atoms): 35 s on one H200.", "screened hybrid single point with a search for a lower electronic state in our DFT code, 3 runs (144 atoms): 111 to 139 s each on one H100.", "rev-vdW-DF2 single point in our DFT code (144 atoms): 20 s on 16 vCPUs (AMD EPYC).", "rev-vdW-DF2 relaxation with a search for a lower electronic state in our DFT code, 3 runs (144 atoms): 479 to 509 s each on 16 vCPUs (AMD EPYC 9755).", "r²SCAN+rVV10 spin–orbit single point in our DFT code (144 atoms): 10 s on one H100.", "r²SCAN+rVV10 spin–orbit single point with a search for a lower electronic state in our DFT code, 3 runs (144 atoms): 28 to 37 s each on one H100.", "r²SCAN+rVV10 single point in our DFT code (256 atoms): 11 s on one H200.", "r²SCAN+rVV10 relaxation in our DFT code, 3 runs (256 atoms): 24 to 57 s each on one H100."]}